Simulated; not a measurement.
{"formula": "NaTlIn2Br4", "space_group": "P2/m", "property": "band gap", "method": {"name": "HSE06, without phonons or spin–orbit coupling, but for the values that name the coupling", "program": "our DFT code", "known_error": "In our tests on ten halides of Tl or Pb, HSE06 without spin–orbit coupling missed the measured gap by 0.3 eV on average, either way."}, "notes": ["The change that spin–orbit coupling makes to the gap is from HSE06 made self-consistent with it.", "In our tests on five halides of Tl or Pb, HSE06's gap with the coupling was 0.4 to 1.0 eV narrower than the measured one.", "Coordinates of k are in the reciprocal axes of the conventional cell."], "structure": {"cell": {"a": 7.903, "b": 4.468, "c": 7.944, "beta": 108.52}, "sites": [["Na", "1a", 0, 0, 0], ["Tl", "1e", 0.5, 0.5, 0], ["In", "1f", 0, 0.5, 0.5], ["In", "1g", 0.5, 0, 0.5], ["Br", "2m", 0.2347, 0, 0.7614], ["Br", "2n", 0.2268, 0.5, 0.2287]], "relaxed_in": "r²SCAN+rVV10", "starting_structure": "a calculated one from the Alexandria database"}, "values": {"band_gap_eV": 1.87, "gap_type": "indirect", "valence_top_at": "Γ", "conduction_bottom_at": "zone-boundary point k = (0.5, 0.5, −0.5)", "least_direct_gap_eV": 1.95, "least_direct_gap_at": "Γ", "band_gap_with_spin_orbit_eV": 1.7, "least_direct_gap_with_spin_orbit_eV": 1.78}, "ground_state": {"method": "r²SCAN+rVV10", "program": "our DFT code", "energy_above_hull_meV_per_atom": 67, "band_gap_eV": 1.49, "band_gap_with_spin_orbit_eV": 1.32, "magnetic_order": "none"}, "repeats": [{"of": "relaxation and ground state", "report": ["VASP relaxed NaTlIn₂Br₄ again in r²SCAN+rVV10, from our DFT code's structure but with its own starting spins, with VASP's own PAW files and energies of the elements. Our DFT code's values are in brackets.", "It has space group P2/m, with a = 7.904 Å (7.903 Å), b = 4.468 Å (4.468 Å), c = 7.948 Å (7.944 Å), β = 108.52° (108.52°), and no atom shifted by more than 0.005 Å within the cell.", "Formation energy: −1.000 eV per atom (−0.992).", "Volume: 33.27 Å³ per atom (33.24).", "Gap in HSE06: 1.88 eV (1.87).", "Gap in r²SCAN+rVV10: 1.49 eV (1.49).", "For the gap, VASP ran HSE06 on a coarse k-mesh. Its gap is corrected by the change in our DFT code's from that mesh to the ground state's, which is under 0.01 eV."], "run_times": {"this_calculation": ["The learned potential PET-OMat, finite-difference Hessian to precondition DFT's relaxation, 2 runs (8 atoms): 7 to 11 s each on 4 vCPUs (AMD EPYC).", "Our DFT code, HSE06 single point with band energies (8 atoms, 12 k-points, bands at 2 k-points): 8 s on 16 vCPUs (AMD EPYC)."]}}], "run_times": {"this_property": ["Our DFT code, HSE06 single point with band energies, 2 runs (8 atoms): 16 s (18 k-points, bands at 1 k-point) and 25 s (54 k-points, bands at 2 k-points) on 16 vCPUs (Intel Xeon).", "Our DFT code, HSE06+SOC single point with band energies (8 atoms, 18 k-points, bands at 1 k-point): 48 s on 16 vCPUs (Intel Xeon).", "Together these used 24 vCPU-minutes."]}}